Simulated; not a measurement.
{"material": "amorphous Hf₀.₈Be₀.₂O₁.₁N₀.₄₇ on Si", "family": "amorphous insulators on silicon, germanium and other cubic channels", "design": {"channel": "Si", "host": "Hf", "guest": "Be", "share": 0.2, "nitrogen": 0.3}, "what": "one cell of amorphous Hf₀.₈Be₀.₂O₁.₁N₀.₄₇", "formula": "Be8Hf34N20O46", "method": "Quenched from the melt with the learned potential PET-MAD, which also gave the vibrations, and relaxed with its cell in r²SCAN (our DFT code). The gap with vibrations is from one snapshot, so its difference from the gap at rest is noisy. A gap is at Γ. It passes over one filled level for every 20 anions, and up to as many empty ones that are spread over fewer than ten atoms. The optical permittivity is from r²SCAN in VASP.", "check_against_measurements": {"summary": "This method failed its check, against internal photoemission from one group on 12 channels and photoemission from seven groups on silicon. Between channels, a change in the insulator's conduction edge over the channel's valence edge was 0.68 eV off (root mean square), where 0.5 was allowed and predicting no change gives 0.70. A change of insulator was 0.69 eV off for electrons, against 0.64, and 0.87 for holes, against 0.92. Without silica, both were about twice as far off as predicting no change. Against internal photoemission, the conduction edges of insulators other than silica lay 0.5 eV too low on silicon, on average, and 0.5 eV too high on germanium. Barriers for holes were 0.7 eV too high on average, and Al₂O₃'s and HfO₂'s on silicon 0.9 to 2.3 eV too high. Nine of the alloy channels weren't compared, SiGe among them. The channel's gap, which the barrier for electrons subtracts, is unchecked, as are the density, the permittivity and the bonds.", "properties": {}}, "caveats": ["By our own rule, a cell is partly crystallised if its cations' strongest Bragg peak is over half a perfect crystal's. Glassy ones have 0.15 to 0.4 of it, and some lie between.", "The hybrid's gaps of these glasses can miss those of real films by about 2 eV either way. Silica's is 9.9 eV against a measured 8.9 (Afanas'ev and Stesmans, 2000)."], "quench_ps": 13.8, "partly_crystallised": false, "density_g_cm3": 8.777, "optical_permittivity_zz": 4.853, "gap_ev": {"r2scan": 3.635, "hse06": 4.51, "dielectric_dependent_pbe0": 4.894, "dielectric_dependent_pbe0_with_vibrations": 4.166}, "cations": {"Be": {"anions_around": 3.375, "median_bond_angstrom": 1.603}, "Hf": {"anions_around": 6.206, "median_bond_angstrom": 2.131}}, "largest_force_left_ev_angstrom": 0.031, "structure_from_learned_potential": {"lattice_angstrom": [[11.042, 0.0, 0.0], [0.0, 11.042, 0.0], [0.0, 0.0, 11.042]], "sites_fractional": [["N", 0.6809, 0.225, 0.4565], ["O", 0.2638, 0.4072, 0.1486], ["Be", 0.8324, 0.9116, 0.6936], ["O", 0.325, 0.7274, 0.795], ["N", 0.1185, 0.5989, 0.0315], ["O", 0.7886, 0.7895, 0.754], ["N", 0.147, 0.4434, 0.5973], ["Hf", 0.3139, 0.4305, 0.5148], ["N", 0.47, 0.0924, 0.4025], ["Hf", 0.3654, 0.3112, 0.825], ["N", 0.5039, 0.9148, 0.7439], ["Hf", 0.2312, 0.5787, 0.2027], ["N", 0.4568, 0.5184, 0.2542], ["Hf", 0.7187, 0.6969, 0.908], ["O", 0.1267, 0.6184, 0.7817], ["Hf", 0.8409, 0.4521, 0.707], ["O", 0.9431, 0.4751, 0.4044], ["Hf", 0.7909, 0.3747, 0.4062], ["Hf", 0.7743, 0.1401, 0.6015], ["O", 0.7898, 0.3832, 0.0204], ["O", 0.6826, 0.9404, 0.3582], ["O", 0.7695, 0.0527, 0.1828], ["Hf", 0.854, 0.8897, 0.4159], ["Hf", 0.9864, 0.4775, 0.9767], ["Hf", 0.2568, 0.1504, 0.3399], ["Hf", 0.0117, 0.0297, 0.8724], ["N", 0.378, 0.9574, 0.9956], ["O", 0.5851, 0.1439, 0.6701], ["Hf", 0.608, 0.8137, 0.6305], ["N", 0.6508, 0.1183, 0.9524], ["Hf", 0.4857, 0.6517, 0.3966], ["Hf", 0.5639, 0.5225, 0.6639], ["Hf", 0.244, 0.9934, 0.1061], ["Be", 0.0768, 0.5063, 0.7112], ["Be", 0.9879, 0.2703, 0.2204], ["O", 0.2474, 0.9541, 0.6403], ["O", 0.8243, 0.039, 0.7602], ["N", 0.2764, 0.967, 0.2989], ["O", 0.7405, 0.4965, 0.2745], ["Be", 0.773, 0.0874, 0.882], ["N", 0.0672, 0.6562, 0.2792], ["N", 0.8746, 0.594, 0.8689], ["Hf", 0.3166, 0.7813, 0.6162], ["Be", 0.4964, 0.0602, 0.7477], ["O", 0.0173, 0.3394, 0.0958], ["O", 0.5884, 0.2401, 0.1797], ["O", 0.1699, 0.7433, 0.5108], ["Be", 0.6897, 0.4453, 0.9387], ["Hf", 0.2602, 0.5706, 0.8969], ["O", 0.005, 0.4007, 0.7922], ["Hf", 0.4551, 0.9182, 0.3366], ["O", 0.5406, 0.9984, 0.1818], ["N", 0.5675, 0.7561, 0.2609], ["Hf", 0.4461, 0.8267, 0.8908], ["O", 0.8103, 0.8125, 0.0168], ["O", 0.5058, 0.4105, 0.5308], ["N", 0.2167, 0.3777, 0.9041], ["O", 0.7314, 0.4686, 0.5658], ["Hf", 0.5201, 0.6371, 0.1231], ["Hf", 0.429, 0.3415, 0.1979], ["O", 0.8891, 0.5784, 0.1149], ["O", 0.9043, 0.059, 0.5084], ["O", 0.6098, 0.652, 0.5341], ["N", 0.3245, 0.1667, 0.1549], ["Hf", 0.9819, 0.7509, 0.0807], ["O", 0.372, 0.1199, 0.7957], ["Hf", 0.8751, 0.6288, 0.301], ["Hf", 0.074, 0.5796, 0.4752], ["N", 0.8949, 0.1302, 0.9595], ["O", 0.5832, 0.7939, 0.0112], ["O", 0.8896, 0.7191, 0.4621], ["O", 0.3611, 0.3041, 0.3742], ["O", 0.1166, 0.861, 0.144], ["Hf", 0.4906, 0.1114, 0.0372], ["O", 0.6769, 0.4376, 0.796], ["Hf", 0.1826, 0.2664, 0.0621], ["Be", 0.2548, 0.0681, 0.7317], ["O", 0.9802, 0.8879, 0.6742], ["Hf", 0.0693, 0.276, 0.6419], ["N", 0.8863, 0.2882, 0.6139], ["Hf", 0.5002, 0.2224, 0.5289], ["O", 0.3184, 0.7205, 0.2956], ["O", 0.108, 0.202, 0.2443], ["N", 0.455, 0.8248, 0.5001], ["O", 0.3755, 0.6008, 0.5584], ["Hf", 0.0796, 0.0049, 0.5686], ["O", 0.5815, 0.6811, 0.773], ["O", 0.4458, 0.2933, 0.9907], ["Hf", 0.6427, 0.1149, 0.3093], ["O", 0.1409, 0.093, 0.9918], ["O", 0.9624, 0.5818, 0.6389], ["O", 0.0216, 0.8411, 0.9117], ["N", 0.8576, 0.8056, 0.2402], ["Hf", 0.1587, 0.8173, 0.3252], ["O", 0.8541, 0.2688, 0.2623], ["N", 0.1074, 0.1163, 0.7345], ["Be", 0.7607, 0.4987, 0.1184], ["O", 0.2144, 0.5029, 0.377], ["O", 0.7433, 0.9231, 0.578], ["Hf", 0.9713, 0.7235, 0.7709], ["O", 0.3433, 0.2795, 0.6294], ["O", 0.362, 0.6467, 0.0332], ["N", 0.6507, 0.5567, 0.0246], ["Hf", 0.7762, 0.2007, 0.0717], ["O", 0.4172, 0.4803, 0.7836], ["O", 0.04, 0.9252, 0.4053], ["Hf", 0.6995, 0.8768, 0.1622], ["O", 0.1433, 0.168, 0.4958]]}, "structure_after_r2scan": {"lattice_angstrom": [[11.108, -0.07, 0.134], [-0.07, 11.194, -0.188], [0.134, -0.188, 10.894]], "sites_fractional": [["N", 0.6833, 0.2258, 0.4598], ["O", 0.2644, 0.4033, 0.1466], ["Be", 0.8313, 0.9115, 0.6941], ["O", 0.3278, 0.7283, 0.797], ["N", 0.1181, 0.5928, 0.0289], ["O", 0.793, 0.7888, 0.7527], ["N", 0.1498, 0.4397, 0.5955], ["Hf", 0.3176, 0.4287, 0.5135], ["N", 0.4702, 0.0903, 0.4067], ["Hf", 0.371, 0.3109, 0.8259], ["N", 0.5086, 0.9182, 0.7459], ["Hf", 0.2312, 0.5751, 0.1973], ["N", 0.4598, 0.5199, 0.2493], ["Hf", 0.7205, 0.6974, 0.904], ["O", 0.1308, 0.6243, 0.7753], ["Hf", 0.8435, 0.4546, 0.7071], ["O", 0.9392, 0.4751, 0.402], ["Hf", 0.7853, 0.3791, 0.4007], ["Hf", 0.7767, 0.1431, 0.6038], ["O", 0.7867, 0.3862, 0.019], ["O", 0.6882, 0.9444, 0.3577], ["O", 0.7663, 0.0526, 0.175], ["Hf", 0.8541, 0.8909, 0.4167], ["Hf", 0.9839, 0.4757, 0.9802], ["Hf", 0.254, 0.1528, 0.3383], ["Hf", 0.0073, 0.026, 0.8681], ["N", 0.3795, 0.9564, 0.9969], ["O", 0.5845, 0.1467, 0.6736], ["Hf", 0.6059, 0.8147, 0.6253], ["N", 0.6491, 0.1213, 0.9507], ["Hf", 0.485, 0.654, 0.3948], ["Hf", 0.5674, 0.5255, 0.6619], ["Hf", 0.2391, 0.9904, 0.1029], ["Be", 0.0773, 0.5117, 0.7073], ["Be", 0.9868, 0.2718, 0.2199], ["O", 0.2443, 0.95, 0.6426], ["O", 0.8225, 0.0398, 0.7589], ["N", 0.2716, 0.9679, 0.3007], ["O", 0.7383, 0.4976, 0.2743], ["Be", 0.772, 0.0883, 0.882], ["N", 0.0681, 0.6491, 0.2837], ["N", 0.8798, 0.6005, 0.8696], ["Hf", 0.3105, 0.7774, 0.6172], ["Be", 0.497, 0.0617, 0.7493], ["O", 0.0165, 0.3395, 0.0958], ["O", 0.5826, 0.2354, 0.1856], ["O", 0.1673, 0.7358, 0.5123], ["Be", 0.6896, 0.449, 0.9401], ["Hf", 0.2595, 0.5694, 0.8893], ["O", 0.008, 0.4105, 0.794], ["Hf", 0.4484, 0.9193, 0.3366], ["O", 0.5414, 0.9952, 0.1837], ["N", 0.5673, 0.7583, 0.2606], ["Hf", 0.4511, 0.8271, 0.8882], ["O", 0.8103, 0.8122, 0.0154], ["O", 0.5079, 0.409, 0.5323], ["N", 0.2182, 0.3689, 0.9001], ["O", 0.7352, 0.4717, 0.5671], ["Hf", 0.517, 0.6407, 0.1189], ["Hf", 0.4292, 0.3459, 0.1941], ["O", 0.8877, 0.5802, 0.1158], ["O", 0.9066, 0.0599, 0.5105], ["O", 0.6083, 0.6501, 0.5291], ["N", 0.318, 0.1624, 0.1509], ["Hf", 0.9792, 0.7499, 0.0758], ["O", 0.3718, 0.1199, 0.7946], ["Hf", 0.8758, 0.6315, 0.3053], ["Hf", 0.081, 0.5693, 0.4694], ["N", 0.8931, 0.1322, 0.9581], ["O", 0.5834, 0.7925, 0.0102], ["O", 0.8708, 0.724, 0.4665], ["O", 0.3635, 0.3015, 0.3707], ["O", 0.1179, 0.852, 0.1442], ["Hf", 0.4918, 0.1101, 0.0426], ["O", 0.6775, 0.4475, 0.797], ["Hf", 0.1799, 0.2618, 0.06], ["Be", 0.2548, 0.0656, 0.7347], ["O", 0.9813, 0.8968, 0.6821], ["Hf", 0.0739, 0.279, 0.657], ["N", 0.8897, 0.2868, 0.6272], ["Hf", 0.5022, 0.2216, 0.5343], ["O", 0.3177, 0.7198, 0.2924], ["O", 0.1054, 0.2088, 0.2476], ["N", 0.4518, 0.8233, 0.5005], ["O", 0.3747, 0.6001, 0.558], ["Hf", 0.0816, 0.0092, 0.5694], ["O", 0.5807, 0.6867, 0.7702], ["O", 0.448, 0.2921, 0.9951], ["Hf", 0.6441, 0.1128, 0.3103], ["O", 0.1347, 0.0857, 0.9933], ["O", 0.9668, 0.5792, 0.6344], ["O", 0.0236, 0.84, 0.9119], ["N", 0.8617, 0.8044, 0.2388], ["Hf", 0.1593, 0.8133, 0.3238], ["O", 0.8513, 0.2682, 0.2582], ["N", 0.11, 0.1184, 0.7395], ["Be", 0.7581, 0.5041, 0.1197], ["O", 0.2228, 0.4995, 0.3737], ["O", 0.7427, 0.9213, 0.5798], ["Hf", 0.9735, 0.7259, 0.7647], ["O", 0.3444, 0.2815, 0.6308], ["O", 0.3569, 0.6368, 0.0333], ["N", 0.6536, 0.5618, 0.0267], ["Hf", 0.7748, 0.2046, 0.072], ["O", 0.4177, 0.4806, 0.7842], ["O", 0.0406, 0.9148, 0.4133], ["Hf", 0.7008, 0.8757, 0.1638], ["O", 0.1436, 0.1682, 0.4998]]}, "run_times": ["r²SCAN and HSE06 on the channel's crystal in our DFT code (8 atoms): 26 s on 16 vCPUs (Intel Xeon).", "melt, quench and vibrations of the glass with PET-MAD, 6 runs (108 atoms): 1,067 to 4,446 s each on 4 vCPUs (AMD EPYC, Intel Xeon).", "r²SCAN relaxation of the glass in our DFT code, 6 runs (108 atoms): 284 to 1,120 s each on 16 vCPUs (AMD EPYC, Intel Xeon).", "levels of the glass in our DFT code, once with HSE06 and twice with dielectric-dependent PBE0, 6 runs (108 atoms): 566 to 834 s each on 16 vCPUs (AMD EPYC, Intel Xeon).", "melt and quench of the insulator on the channel with PET-MAD, 10 runs (220 atoms): 476 to 1,952 s each on 16 vCPUs (AMD EPYC, Intel Xeon).", "r²SCAN relaxation of the stack in our DFT code, 10 runs (220 atoms): 134 to 892 s each on 16 vCPUs (AMD EPYC, Intel Xeon)."]}